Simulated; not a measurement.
{"formula": "BaMnAsF", "space_group": "P4/nmm", "property": "vacancy", "of": {"defect": "Ba vacancy", "charge": 0}, "method": {"name": "r²SCAN supercell, relaxed in a fixed cell", "program": "dft", "known_error": "In 25 pure metals the vacancy's energy was 0.3 eV from the measured one on average and up to 1.1 eV off, and five vacancies other than O's in compounds with a gap were 0.2 to 1.1 eV too low; no alloy or metallic compound was checked, and of magnetic compounds only two oxides, whose O vacancies were 0.3 and 0.9 eV too high."}, "notes": ["It is in an antiferromagnetic supercell of 64 atoms that repeats every 12.1 Å.", "In the compound the chemical potential of Ba is at most its element's, and wherever it is lower, the vacancy costs less by as much.", "Only the neutral defect was calculated, though in a crystal with a gap a charged one may cost less.", "The remaining notes are on the crystal's structure and ground state.", "r²SCAN can choose the wrong magnetic order, or give one to a crystal that really has none."], "caution": "Some of these results are doubtful; see the notes after them.", "structure": {"origin_choice": 2, "cell": {"a": 4.266, "c": 9.606}, "sites": [["Ba", "2c", 0.25, 0.25, 0.3391], ["Mn", "2a", 0.75, 0.25, 0], ["As", "2c", 0.25, 0.25, 0.8492], ["F", "2b", 0.75, 0.25, 0.5]], "relaxed_in": "r²SCAN", "starting_structure": "a calculated one from the Open Quantum Materials Database"}, "values": {"formation_energy_with_its_atom_put_in_its_element_eV": 5.41, "the_same_with_no_atom_moved_eV": 6.35, "element_as": "bcc Ba (space group Im-3m)", "change_of_net_moment_muB": 0.0}, "ground_state": {"method": "r²SCAN", "program": "dft", "energy_above_hull_meV_per_atom": 0, "magnetic_order": "antiferromagnetic"}, "notes_on_the_results": {"notes": ["Relaxing moves the nearest atoms: 4 F by 0.28 Å outwards.", "The crystal's gap in r²SCAN is 1.30 eV, and the vacancy leaves 2.0 holes in the valence band or near it. Electrons or holes crowd the band of so small a cell, and an estimate of that, 0.09 eV, has been taken off the energy.", "Many real oxides, nitrides and halides trap a hole on one or two anions beside a cation's vacancy, and a functional without exact exchange tends to spread it. So such a vacancy's empty levels may lie much deeper in the gap, and nothing here shows that it is a shallow acceptor.", "A learned potential (PET-OMat) gave DFT its first guess. It finds the crystal itself ready to distort, which may be its own error, so it didn't look for other minima, and one may be lower. A further starting structure for DFT had a new bond between two of the vacancy's anions. That gave no clearly lower form.", "The remaining notes are on the crystal's structure and ground state.", "Without a U, the gap in r²SCAN of a compound with moments on an open d shell can be several times too narrow."]}, "run_times": {"this_property": ["The learned potential PET-OMat, relaxations of a supercell with a vacancy (63 atoms, 1 defect position): 49 s on 16 vCPUs (Intel Xeon).", "r²SCAN relaxation in a fixed cell, 3 runs (9 k-points, spin-polarised): from 71 s (64 atoms, 4 steps) to 3.5 min (63 atoms, 9 steps) on 16 vCPUs (AMD EPYC), summing to 6.0 min.", "r²SCAN single point, 4 runs (63 atoms, spin-polarised): from 45 s to 64 s (both of those: 9 k-points) on 16 vCPUs (AMD EPYC), summing to 3.6 min.", "r²SCAN single point, 2 runs (8 atoms, spin-polarised): 13 s (72 k-points) and 16 s (128 k-points) on 4 vCPUs (AMD EPYC).", "Together these used 2.8 vCPU-hours.", "Its runs, timed or not, include those on the perfect crystal, but not any shared ones behind its element's energy."]}}